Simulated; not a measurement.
{"film": "amorphous In–Ga–Zn oxide (In:Ga:Zn = 1:1:4)", "defect": "one H in an oxygen vacancy", "method": "Plane-wave PAW DFT in VASP 6.6.1, with the potentials In_d, Ga_d_GW, Zn, O and H, at 450 eV, in a periodic amorphous cell of about 72 metal atoms, made self-consistent at the one k-point (¼, ¼, ¼). Each run begins with a rough one in PBEsol, which in a charged cell gives a BRMIX warning, as it starts from neutral atoms. Every run is a single point at a structure that r²SCAN relaxed in our DFT code, in a cell that a learned potential had quenched. A defect's structure is a minimum from a search about one site. It needn't be the lowest there, nor its charge the stable one. The cell has one defect for about 100 O, and a uniform background cancels any charge. Its O are matched to the perfect film's by the least movement, which also names any vacant site, and a distance from the defect is from the nearest of that site and its H. r²SCAN and LAK are meta-GGAs, and HSE06 is a screened hybrid. A hyperfine coupling, as ESR or ENDOR sees it, is between the cell's one unpaired electron and a nucleus, with the atoms at rest, scalar relativity and no spin–orbit coupling. It has an isotropic (Fermi contact) part and a dipolar one, and its principal values include both. The core's polarisation is included for O, and left out for the metals. The nuclear g-factors are 5.586 for ¹H, −0.758 for ¹⁷O, 1.231 for ¹¹⁵In, 1.344 for ⁶⁹Ga and 0.350 for ⁶⁷Zn, from PySCF's table. An atom's spin is that within its own sphere, so the atoms' spins add up to less than one, and H's small sphere holds only about 37% of a neutral H atom's. The spread is the share of the atoms over which the spin lies, by the participation ratio of their spins' sizes. The pattern's standard deviation is that in field of all the ESR lines together, resolved splittings included, from the couplings of all the cell's In, Ga and H, taken as those isotopes, over all directions, at a g of 2 and in a much greater field. It isn't one line's width, and where one nucleus gives most of it, ESR may see separate lines. In, Ga and Zn count as bonded to O within 2.65, 2.35 and 2.5 Å, and to H within 2.45, 2.2 and 2.25, and H to O within 1.3. Sites with no such form, which can be most of them, give no value. Two sites that lead to one form count once, and a quantity is over those that have it in all its methods.", "film's_making": "The film is modelled by 6 cubic, periodic and stoichiometric cells of 156 atoms, with no surface and no hydrogen of their own. A learned potential cooled each from a melt, at 10 K/ps from 1,900 to 700 K, at no pressure. 2 more of this film's cells were dropped for beginning to crystallise. r²SCAN relaxed the cells to zero pressure, though a cube keeps a shear stress of about 1 GPa, and aged them: it put a vacancy (neutral, and +2) or a proton at each O, or a hydride beside each metal atom, relaxed, undid that and relaxed again, and kept any form that was over 0.04 eV lower with no O–O or metal–metal bond. A wider search can still find lower ones. A sputtered or ALD film isn't made so, and its structure may differ.", "known_errors": "Such a form is almost never the stable one, and many sites have none. Of about 2,100, 99% lay over the mean of the two neighbouring charges in HSE06, and a neutral H atom by 1.7 to 3.2 eV. In eight small radicals in r²SCAN, each element's largest principal values were on average within 3% of those of PySCF with all electrons. In another, whose spin lies in a p orbital of O, r²SCAN's isotropic part there was 50% too large, and HSE06's 4%. At a Zn with spin in its d shell, the core's term that is left out can exceed the isotropic coupling. In six defects' cells in r²SCAN, four k-points moved the largest isotropic coupling by at most 3%, though in three the gap closed, so a larger cell, which wasn't tried, might not hold the electron so. LAK's and HSE06's values are at r²SCAN's structure, and would differ at their own. No second code has repeated a film.", "lab_check": "Against the largest principal values at ten nuclei, of interstitial Zn in ZnSe, H in CaF₂, muonium in MgO and the radicals ZnH, GaO and InO, HSE06's median miss was 5%, with eight within 30%, which passes our bars of 15% and three quarters. r²SCAN's was 5%, and LAK's 6%. But the only Ga and In among them, in GaO and InO, were 46 and 68% too small in HSE06, 30 and 44% in r²SCAN, and 10 and 12% in LAK. We found no measured coupling of a vacancy, or in a film.", "summary_of": "Hyperfine couplings", "density_g/cm³": 5.7, "cells": 4, "the standard deviation of the whole ESR pattern at charge 0 (with one electron trapped on metals), in mT": {"values": 11, "how_many_of_those_are_of_a_form_that": {"is shallow in r²SCAN, and may ionise in a larger cell": 6, "is a separate and much higher structure": 2, "lies over another that a wider search found at its site": 2}, "mean": {"r²SCAN": 226.3, "LAK": 239.9, "HSE06": 234.8}, "standard_deviation": {"r²SCAN": 263.8, "LAK": 284.1, "HSE06": 272.0}, "least": {"r²SCAN": 8.3, "LAK": 5.4, "HSE06": 5.7}}, "¹H's isotropic coupling at an H that isn't a hydroxyl's at charge 0 (with one electron trapped on metals), in MHz": {"values": 11, "how_many_of_those_are_of_a_form_that": {"is shallow in r²SCAN, and may ionise in a larger cell": 6, "is a separate and much higher structure": 2, "lies over another that a wider search found at its site": 2}, "mean": {"r²SCAN": 77, "LAK": 73, "HSE06": 69}, "standard_deviation": {"r²SCAN": 53, "LAK": 50, "HSE06": 50}, "least": {"r²SCAN": 6, "LAK": 5, "HSE06": 5}, "most": {"r²SCAN": 150, "LAK": 141, "HSE06": 136}, "mean_by_the_atom's_neighbours,_or_for_a_hydroxyl's_H_by_its_O's": {"InZn (3 values)": {"r²SCAN": 89, "LAK": 84, "HSE06": 81}, "Zn2 (3 values)": {"r²SCAN": 85, "LAK": 81, "HSE06": 75}}}, "¹¹⁵In's isotropic coupling at the metal with the most spin at charge 0 (with one electron trapped on metals), in MHz": {"values": 4, "how_many_of_those_are_of_a_form_that": {"is shallow in r²SCAN, and may ionise in a larger cell": 2, "is a separate and much higher structure": 1}, "standard_deviation": {"r²SCAN": 2063, "LAK": 2281, "HSE06": 2073}, "least": {"r²SCAN": 2350, "LAK": 2395, "HSE06": 2503}}, "⁶⁹Ga's isotropic coupling at the metal with the most spin at charge 0 (with one electron trapped on metals), in MHz": {"values": 5, "how_many_of_those_are_of_a_form_that": {"is a separate and much higher structure": 1, "lies over another that a wider search found at its site": 2, "is shallow in r²SCAN, and may ionise in a larger cell": 2}, "mean": {"r²SCAN": 1790, "LAK": 1894, "HSE06": 1879}, "standard_deviation": {"r²SCAN": 579, "LAK": 655, "HSE06": 592}, "most": {"r²SCAN": 2702, "LAK": 2938, "HSE06": 2829}}}